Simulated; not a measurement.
{"formula": "Ca3PbO", "space_group": "Pm-3m", "property": "orbital make-up of the electronic states", "method": {"name": "r²SCAN, with Löwdin's projections of the states", "program": "our DFT code", "known_error": "In our tests on 61 crystals, our DFT code and VASP agreed within 0.05 eV on a centre and 1 point on a share nine times in ten, but another choice of orbitals often changes a share by 10 to 60% of itself, and typically moves a centre by 0.1 eV, or by 0.3 for an early metal's d and 0.7 for a metal's p."}, "notes": ["Our DFT code projects the states on free atoms' orbitals, made orthogonal by Löwdin's method, and our own script averages over energy, so counts and shares are approximate.", "A shell's centre is the mean energy of the middle 80% of its filled states, over all its element's atoms, and its marks are the means around their 10% and 90% points. Its count includes its share of the bonds, so a formally empty shell has one too.", "What a shell has below the lowest energy that is counted, as in the 2s bands of N, O and F, is left out, so its count can be short.", "Energies are from the valence-band top, and states are counted down to −12 eV, or −17 for Pb 6s. A shell may have gaps between its marks, so its centre is a mean and needn't be a level. Weight in a distant band can pull a mark far out, and the centre too.", "The shares of the highest filled and the lowest empty state are means over any states that are degenerate with them. Those within 0.3 eV can differ, since a flatter band nearby can outweigh that state.", "The rest of the states lies in shells that aren't named, such as most elements' outer s, or in no orbital, as between the atoms. Most metals' empty p shells aren't projected on, so their neighbours' counts and shares take in part of that weight.", "The empty d shell of Ca is projected on for the shares, and not for the counts.", "The d shell of Ca is wide enough to take in part of the neighbours' states, so its weight in the filled states can be too high.", "These states are calculated without spin–orbit coupling, which would split Pb 6p, and could mix or swap the make-up of the band edges.", "The remaining notes are on the crystal's structure and ground state.", "Without spin–orbit coupling, the gap in r²SCAN of a compound of Pb, Bi or Po can be far wider than the real one, as it is in PbTe and Bi₂Te₃.", "With spin–orbit coupling a gap in r²SCAN is usually too narrow, so it needn't be nearer the real one than the gap without."], "values": {"filled_shells": {"Pb 6s": {"electrons_per_atom": 1.7, "centre_eV": -8.63, "lower_mark_eV": -8.9, "upper_mark_eV": -7.7}, "Pb 6p": {"electrons_per_atom": 4.5, "centre_eV": -1.75, "lower_mark_eV": -2.7, "upper_mark_eV": -0.9}, "O 2p": {"electrons_per_atom": 5.4, "centre_eV": -5.05, "lower_mark_eV": -5.5, "upper_mark_eV": -4.5}}, "shares_within_0.3_eV_of_the_valence_band_top_percent": {"Pb 6p": 79, "Ca 3d": 16, "O 2p": 2, "the rest": 4}, "shares_within_0.3_eV_of_the_conduction_band_bottom_percent": {"Ca 3d": 84, "Pb 6p": 3, "Pb 6s": 1, "the rest": 12}, "shares_of_the_highest_filled_state_percent": {"Pb 6p": 93, "O 2p": 3, "the rest": 4}, "shares_of_the_lowest_empty_state_percent": {"Ca 3d": 87, "the rest": 13}}, "structure": {"cell": {"a": 4.837}, "sites": [["Ca", "3c", 0, 0.5, 0.5], ["Pb", "1a", 0, 0, 0], ["O", "1b", 0.5, 0.5, 0.5]], "relaxed_in": "r²SCAN", "starting_structure": "a measured one from the Crystallography Open Database"}, "ground_state": {"method": "r²SCAN", "program": "our DFT code", "energy_above_hull_meV_per_atom": 0, "magnetic_order": "none"}, "run_times": {"this_property": ["Our DFT code, r²SCAN single point with density of states, 2 runs (5 atoms, 6×6×6 k-mesh, 12×12×12 k-mesh for the density of states): 8 to 9 s each on 4 vCPUs (AMD EPYC).", "Of these, the runs added for the analysis of the shells (methods run: r²SCAN) used 36 vCPU-seconds.", "Of these, the runs added for the analysis of the band edges (methods run: r²SCAN) used 32 vCPU-seconds.", "A calculation may also rest on runs that weren't added for it."]}}